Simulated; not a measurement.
{"material": "amorphous Si₀.₆Ba₀.₄O₁.₆ on GaN", "family": "amorphous insulators on GaN and silicon carbide", "design": {"channel": "GaN", "host": "Si", "guest": "Ba", "share": 0.4, "nitrogen": 0}, "what": "one periodic stack of amorphous Si₀.₆Ba₀.₄O₁.₆ and GaN(0001), with two interfaces", "formula": "Ba17Ga120H18N120O78Si26", "method": "Quenched from the melt with the learned potential PET-MAD, and partly relaxed in r²SCAN with the channel's inner planes held. The barriers use this stack's line-up, HSE06 edges for the channel, and dielectric-dependent PBE0 edges for the vibrating glass. The channel is two mirrored halves, whose backs are capped with hydrogen and face each other across a gap.", "check_against_measurements": {"summary": "Barriers for holes were compared with 18 photoemission values from three groups, mostly of simple oxides on GaN. A change of insulator within one group's values was 0.63 eV off, against 1.03 eV for predicting no change, but among the metal oxides alone it was hardly better than predicting no change. Barriers for electrons failed the same check (1.6 eV off, no better than no change), and oxynitrides, the interface's own dipole and the other properties are unchecked.", "properties": {"barrier for holes": {"bar": "missed, with an error in a change of 0.63 eV, where 0.5 was allowed and predicting no change gives 1.03", "least_change_taken_as_resolved": "0.65 eV"}}, "failed": {"barrier for electrons": "an error in a change of 1.63 eV, against a bar of 0.50 and 1.60 for predicting no change"}}, "known_limit": "Against 12 measured cases on GaN and SiC, ten of this method's conduction edges were within about 0.8 eV, as often high as low. MgO's was about 3 eV too low, and that of an oxide of Al and Ti 1.5 eV too high. So a change in the barrier for electrons between insulators was no better than predicting none.", "caveats": ["By our own rule, a cell is partly crystallised if its cations' strongest Bragg peak is over half a perfect crystal's. Glassy ones have 0.15 to 0.4 of it, and some lie between.", "The hybrid's gaps of these glasses can miss those of real films by about 2 eV either way. Silica's is 9.9 eV against a measured 8.9 (Afanas'ev and Stesmans, 2000), and MgO's barriers on GaN are 2.3 eV for holes and 0.1 for electrons, against a measured 1.2 and 2.8 (Supardan and colleagues, 2019)."], "against_photoemission": "This very pair wasn't compared. In the check's SiO₂ on GaN, the barrier for holes is within 0.1 eV of the median of 2 series of measurements (whose values span 1.2 eV). This design may miss by another amount.", "quench_ps": 13.8, "partly_crystallised": false, "strongest_bragg_peak_of_the_cations": 0.183, "barriers_ev": {"electrons": 2.573, "holes": 1.577}, "r2scan_gap_at_one_k_point_ev": 0.817, "largest_force_left_ev_angstrom": 0.072, "structure_from_learned_potential": {"lattice_angstrom": [[9.567, 5.524, 0.0], [-9.567, 5.524, 0.0], [0.0, 0.0, 50.238]], "sites_fractional": [["Ga", 0.998, 0.4959, 0.5591], ["Ga", 0.1742, 0.8347, 0.558], ["Ga", 0.9886, 0.9798, 0.5597], ["Ga", 0.1628, 0.3305, 0.56], ["Ga", 0.3307, 0.667, 0.557], ["Ga", 0.336, 0.1673, 0.5587], ["Ga", 0.4986, 0.5042, 0.5583], ["Ga", 0.667, 0.8339, 0.5588], ["Ga", 0.5068, 0.0058, 0.5563], ["Ga", 0.6727, 0.3424, 0.5581], ["Ga", 0.8464, 0.6937, 0.5598], ["Ga", 0.8363, 0.1674, 0.5559], ["N", 0.1649, 0.6629, 0.5459], ["N", 0.3379, 0.003, 0.5452], ["N", 0.1616, 0.1596, 0.5488], ["N", 0.3288, 0.4983, 0.5459], ["N", 0.4986, 0.8337, 0.5454], ["N", 0.5007, 0.3384, 0.546], ["N", 0.668, 0.6683, 0.5462], ["N", 0.8315, 0.9963, 0.5454], ["N", 0.6729, 0.1748, 0.5444], ["N", 0.8379, 0.5138, 0.548], ["N", 0.0154, 0.8361, 0.543], ["N", 0.0026, 0.3345, 0.5443], ["Ga", 0.1658, 0.666, 0.5068], ["Ga", 0.3331, 0.0001, 0.5066], ["Ga", 0.1653, 0.1651, 0.5081], ["Ga", 0.3321, 0.4991, 0.5069], ["Ga", 0.5001, 0.8334, 0.5065], ["Ga", 0.5002, 0.3341, 0.507], ["Ga", 0.6673, 0.6668, 0.5072], ["Ga", 0.8332, 0.9991, 0.5067], ["Ga", 0.6678, 0.1682, 0.5061], ["Ga", 0.8345, 0.5029, 0.5079], ["Ga", 0.0017, 0.8335, 0.5057], ["Ga", 0.001, 0.334, 0.5064], ["N", 0.0, 0.5, 0.4941], ["N", 0.1667, 0.8333, 0.4941], ["N", 0.0, 0.0, 0.4941], ["N", 0.1667, 0.3333, 0.4941], ["N", 0.3333, 0.6667, 0.4941], ["N", 0.3333, 0.1667, 0.4941], ["N", 0.5, 0.5, 0.4941], ["N", 0.6667, 0.8333, 0.4941], ["N", 0.5, 0.0, 0.4941], ["N", 0.6667, 0.3333, 0.4941], ["N", 0.8333, 0.6667, 0.4941], ["N", 0.8333, 0.1667, 0.4941], ["Ga", 0.0, 0.5, 0.4551], ["Ga", 0.1667, 0.8333, 0.4551], ["Ga", 0.0, 0.0, 0.4551], ["Ga", 0.1667, 0.3333, 0.4551], ["Ga", 0.3333, 0.6667, 0.4551], ["Ga", 0.3333, 0.1667, 0.4551], ["Ga", 0.5, 0.5, 0.4551], ["Ga", 0.6667, 0.8333, 0.4551], ["Ga", 0.5, 0.0, 0.4551], ["Ga", 0.6667, 0.3333, 0.4551], ["Ga", 0.8333, 0.6667, 0.4551], ["Ga", 0.8333, 0.1667, 0.4551], ["N", 0.1667, 0.6667, 0.4424], ["N", 0.3333, 1.0, 0.4424], ["N", 0.1667, 0.1667, 0.4424], ["N", 0.3333, 0.5, 0.4424], ["N", 0.5, 0.8333, 0.4424], ["N", 0.5, 0.3333, 0.4424], ["N", 0.6667, 0.6667, 0.4424], ["N", 0.8333, 1.0, 0.4424], ["N", 0.6667, 0.1667, 0.4424], ["N", 0.8333, 0.5, 0.4424], ["N", 0.0, 0.8333, 0.4424], ["N", 1.0, 0.3333, 0.4424], ["Ga", 0.1667, 0.6667, 0.4034], ["Ga", 0.3333, 1.0, 0.4034], ["Ga", 0.1667, 0.1667, 0.4034], ["Ga", 0.3333, 0.5, 0.4034], ["Ga", 0.5, 0.8333, 0.4034], ["Ga", 0.5, 0.3333, 0.4034], ["Ga", 0.6667, 0.6667, 0.4034], ["Ga", 0.8333, 1.0, 0.4034], ["Ga", 0.6667, 0.1667, 0.4034], ["Ga", 0.8333, 0.5, 0.4034], ["Ga", 0.0, 0.8333, 0.4034], ["Ga", 1.0, 0.3333, 0.4034], ["N", 0.0, 0.5, 0.3907], ["N", 0.1667, 0.8333, 0.3907], ["N", 0.0, 0.0, 0.3907], ["N", 0.1667, 0.3333, 0.3907], ["N", 0.3333, 0.6667, 0.3907], ["N", 0.3333, 0.1667, 0.3907], ["N", 0.5, 0.5, 0.3907], ["N", 0.6667, 0.8333, 0.3907], ["N", 0.5, 0.0, 0.3907], ["N", 0.6667, 0.3333, 0.3907], ["N", 0.8333, 0.6667, 0.3907], ["N", 0.8333, 0.1667, 0.3907], ["Ga", 0.0, 0.5, 0.3517], ["Ga", 0.1667, 0.8333, 0.3517], ["Ga", 0.0, 0.0, 0.3517], ["Ga", 0.1667, 0.3333, 0.3517], ["Ga", 0.3333, 0.6667, 0.3517], ["Ga", 0.3333, 0.1667, 0.3517], ["Ga", 0.5, 0.5, 0.3517], ["Ga", 0.6667, 0.8333, 0.3517], ["Ga", 0.5, 0.0, 0.3517], ["Ga", 0.6667, 0.3333, 0.3517], ["Ga", 0.8333, 0.6667, 0.3517], ["Ga", 0.8333, 0.1667, 0.3517], ["N", 0.1667, 0.6667, 0.339], ["N", 0.3333, 1.0, 0.339], ["N", 0.1667, 0.1667, 0.339], ["N", 0.3333, 0.5, 0.339], ["N", 0.5, 0.8333, 0.339], ["N", 0.5, 0.3333, 0.339], ["N", 0.6667, 0.6667, 0.339], ["N", 0.8333, 1.0, 0.339], ["N", 0.6667, 0.1667, 0.339], ["N", 0.8333, 0.5, 0.339], ["N", 0.0, 0.8333, 0.339], ["N", 1.0, 0.3333, 0.339], ["H", 0.3333, 1.0, 0.3187], ["H", 0.1667, 0.1667, 0.3187], ["H", 0.3333, 0.5, 0.3187], ["H", 0.5, 0.8333, 0.3187], ["H", 0.6667, 0.6667, 0.3187], ["H", 0.6667, 0.1667, 0.3187], ["H", 0.8333, 0.5, 0.3187], ["H", 0.0, 0.8333, 0.3187], ["H", 1.0, 0.3333, 0.3187], ["Ga", 0.9997, 0.5037, 0.0008], ["Ga", 0.1674, 0.8311, 0.9991], ["Ga", 0.0009, 0.0002, 0.007], ["Ga", 0.1674, 0.3351, 0.9991], ["Ga", 0.3361, 0.6667, 0.9958], ["Ga", 0.3365, 0.1684, 0.9977], ["Ga", 0.4931, 0.4911, 0.0016], ["Ga", 0.6649, 0.8324, 0.0024], ["Ga", 0.5049, 0.9997, 0.9989], ["Ga", 0.6703, 0.3328, 0.9977], ["Ga", 0.8302, 0.6631, 0.0], ["Ga", 0.8322, 0.1674, 0.9995], ["N", 0.1702, 0.6678, 0.0124], ["N", 0.3348, 0.9999, 0.0102], ["N", 0.1689, 0.1676, 0.0127], ["N", 0.3302, 0.4998, 0.013], ["N", 0.4985, 0.8325, 0.0131], ["N", 0.5012, 0.3284, 0.013], ["N", 0.6638, 0.6628, 0.0121], ["N", 0.8349, 0.0018, 0.0139], ["N", 0.6674, 0.1648, 0.013], ["N", 0.8329, 0.5008, 0.0135], ["N", 0.9999, 0.832, 0.0129], ["N", 0.9996, 0.3337, 0.0112], ["Ga", 0.1684, 0.6668, 0.051], ["Ga", 0.3341, 0.0004, 0.0505], ["Ga", 0.1696, 0.1692, 0.052], ["Ga", 0.3329, 0.5013, 0.0513], ["Ga", 0.4981, 0.8327, 0.0514], ["Ga", 0.5009, 0.3322, 0.0513], ["Ga", 0.6663, 0.6656, 0.0516], ["Ga", 0.8322, 0.0008, 0.0528], ["Ga", 0.6663, 0.1667, 0.0513], ["Ga", 0.8326, 0.4991, 0.0516], ["Ga", 0.0002, 0.8312, 0.0523], ["Ga", 0.0, 0.3334, 0.0511], ["N", 0.0, 0.5, 0.0644], ["N", 0.1667, 0.8333, 0.0644], ["N", 0.0, 0.0, 0.0644], ["N", 0.1667, 0.3333, 0.0644], ["N", 0.3333, 0.6667, 0.0644], ["N", 0.3333, 0.1667, 0.0644], ["N", 0.5, 0.5, 0.0644], ["N", 0.6667, 0.8333, 0.0644], ["N", 0.5, 0.0, 0.0644], ["N", 0.6667, 0.3333, 0.0644], ["N", 0.8333, 0.6667, 0.0644], ["N", 0.8333, 0.1667, 0.0644], ["Ga", 0.0, 0.5, 0.1034], ["Ga", 0.1667, 0.8333, 0.1034], ["Ga", 0.0, 0.0, 0.1034], ["Ga", 0.1667, 0.3333, 0.1034], ["Ga", 0.3333, 0.6667, 0.1034], ["Ga", 0.3333, 0.1667, 0.1034], ["Ga", 0.5, 0.5, 0.1034], ["Ga", 0.6667, 0.8333, 0.1034], ["Ga", 0.5, 0.0, 0.1034], ["Ga", 0.6667, 0.3333, 0.1034], ["Ga", 0.8333, 0.6667, 0.1034], ["Ga", 0.8333, 0.1667, 0.1034], ["N", 0.1667, 0.6667, 0.1161], ["N", 0.3333, 1.0, 0.1161], ["N", 0.1667, 0.1667, 0.1161], ["N", 0.3333, 0.5, 0.1161], ["N", 0.5, 0.8333, 0.1161], ["N", 0.5, 0.3333, 0.1161], ["N", 0.6667, 0.6667, 0.1161], ["N", 0.8333, 1.0, 0.1161], ["N", 0.6667, 0.1667, 0.1161], ["N", 0.8333, 0.5, 0.1161], ["N", 0.0, 0.8333, 0.1161], ["N", 1.0, 0.3333, 0.1161], ["Ga", 0.1667, 0.6667, 0.1551], ["Ga", 0.3333, 1.0, 0.1551], ["Ga", 0.1667, 0.1667, 0.1551], ["Ga", 0.3333, 0.5, 0.1551], ["Ga", 0.5, 0.8333, 0.1551], ["Ga", 0.5, 0.3333, 0.1551], ["Ga", 0.6667, 0.6667, 0.1551], ["Ga", 0.8333, 1.0, 0.1551], ["Ga", 0.6667, 0.1667, 0.1551], ["Ga", 0.8333, 0.5, 0.1551], ["Ga", 0.0, 0.8333, 0.1551], ["Ga", 1.0, 0.3333, 0.1551], ["N", 0.0, 0.5, 0.1678], ["N", 0.1667, 0.8333, 0.1678], ["N", 0.0, 0.0, 0.1678], ["N", 0.1667, 0.3333, 0.1678], ["N", 0.3333, 0.6667, 0.1678], ["N", 0.3333, 0.1667, 0.1678], ["N", 0.5, 0.5, 0.1678], ["N", 0.6667, 0.8333, 0.1678], ["N", 0.5, 0.0, 0.1678], ["N", 0.6667, 0.3333, 0.1678], ["N", 0.8333, 0.6667, 0.1678], ["N", 0.8333, 0.1667, 0.1678], ["Ga", 0.0, 0.5, 0.2068], ["Ga", 0.1667, 0.8333, 0.2068], ["Ga", 0.0, 0.0, 0.2068], ["Ga", 0.1667, 0.3333, 0.2068], ["Ga", 0.3333, 0.6667, 0.2068], ["Ga", 0.3333, 0.1667, 0.2068], ["Ga", 0.5, 0.5, 0.2068], ["Ga", 0.6667, 0.8333, 0.2068], ["Ga", 0.5, 0.0, 0.2068], ["Ga", 0.6667, 0.3333, 0.2068], ["Ga", 0.8333, 0.6667, 0.2068], ["Ga", 0.8333, 0.1667, 0.2068], ["N", 0.1667, 0.6667, 0.2195], ["N", 0.3333, 1.0, 0.2195], ["N", 0.1667, 0.1667, 0.2195], ["N", 0.3333, 0.5, 0.2195], ["N", 0.5, 0.8333, 0.2195], ["N", 0.5, 0.3333, 0.2195], ["N", 0.6667, 0.6667, 0.2195], ["N", 0.8333, 1.0, 0.2195], ["N", 0.6667, 0.1667, 0.2195], ["N", 0.8333, 0.5, 0.2195], ["N", 0.0, 0.8333, 0.2195], ["N", 1.0, 0.3333, 0.2195], ["H", 0.3333, 1.0, 0.2398], ["H", 0.1667, 0.1667, 0.2398], ["H", 0.3333, 0.5, 0.2398], ["H", 0.5, 0.8333, 0.2398], ["H", 0.6667, 0.6667, 0.2398], ["H", 0.6667, 0.1667, 0.2398], ["H", 0.8333, 0.5, 0.2398], ["H", 0.0, 0.8333, 0.2398], ["H", 1.0, 0.3333, 0.2398], ["O", 0.3804, 0.178, 0.5948], ["Si", 0.4843, 0.6762, 0.6064], ["O", 0.8531, 0.6728, 0.9632], ["O", 0.262, 0.043, 0.651], ["O", 0.5398, 0.0001, 0.9619], ["O", 0.0535, 0.0229, 0.8043], ["Ba", 0.8684, 0.4757, 0.6452], ["O", 0.4322, 0.6879, 0.8972], ["O", 0.7277, 0.5442, 0.9038], ["O", 0.6675, 0.9557, 0.9219], ["Ba", 0.8379, 0.8569, 0.7372], ["O", 0.8728, 0.0232, 0.8863], ["Si", 0.8551, 0.8753, 0.876], ["O", 0.9096, 0.6989, 0.6839], ["O", 0.5253, 0.1662, 0.636], ["Ba", 0.0068, 0.8507, 0.6399], ["Ba", 0.7145, 0.0288, 0.6316], ["O", 0.5319, 0.0442, 0.5922], ["Ba", 0.5617, 0.2634, 0.9231], ["Si", 0.1981, 0.8279, 0.8304], ["Si", 0.8895, 0.644, 0.8974], ["O", 0.9455, 0.2872, 0.6368], ["O", 0.1731, 0.7076, 0.8522], ["O", 0.3385, 0.6869, 0.599], ["O", 0.6122, 0.9348, 0.8718], ["O", 0.4996, 0.6728, 0.6385], ["O", 0.1421, 0.3289, 0.5969], ["O", 0.4656, 0.0144, 0.6787], ["O", 0.5835, 0.648, 0.683], ["Si", 0.4592, 0.5747, 0.7577], ["O", 0.8024, 0.2812, 0.7848], ["O", 0.9998, 0.5331, 0.9644], ["O", 0.8976, 0.839, 0.5865], ["O", 0.2776, 0.8167, 0.8046], ["Si", 0.9205, 0.3222, 0.8107], ["O", 0.1769, 0.2661, 0.7799], ["Si", 0.99, 0.6669, 0.9537], ["Ba", 0.5822, 0.6518, 0.9344], ["Ba", 0.273, 0.4223, 0.8707], ["O", 0.0624, 0.426, 0.7879], ["O", 0.6912, 0.5549, 0.7192], ["O", 0.471, 0.3711, 0.6897], ["Ba", 0.1549, 0.6789, 0.7627], ["O", 0.6913, 0.3278, 0.9631], ["Si", 0.0193, 0.1337, 0.7882], ["O", 0.3549, 0.6779, 0.9605], ["O", 0.0424, 0.7946, 0.821], ["O", 0.5138, 0.4895, 0.774], ["Si", 0.7342, 0.0423, 0.8937], ["Si", 0.0355, 0.5493, 0.8575], ["O", 0.8212, 0.4334, 0.6974], ["Ba", 0.5824, 0.2264, 0.7102], ["Si", 0.5486, 0.8783, 0.7438], ["Si", 0.8541, 0.5858, 0.7077], ["O", 0.3224, 0.1861, 0.9612], ["O", 0.3038, 0.5404, 0.7679], ["Ba", 0.984, 0.3547, 0.929], ["O", 0.9307, 0.0667, 0.7624], ["Ba", 0.4132, 0.7643, 0.6871], ["O", 0.8223, 0.1363, 0.9625], ["O", 0.5622, 0.0989, 0.8075], ["Ba", 0.3926, 0.3424, 0.6381], ["Si", 0.3816, 0.1064, 0.8657], ["O", 0.0759, 0.4696, 0.8789], ["Ba", 0.6273, 0.5129, 0.8547], ["Si", 0.3189, 0.3271, 0.9511], ["Si", 0.9439, 0.8629, 0.8152], ["Si", 0.5494, 0.764, 0.8752], ["Si", 0.5457, 0.5195, 0.7039], ["O", 0.359, 0.046, 0.8949], ["O", 0.7713, 0.1968, 0.8988], ["O", 0.965, 0.1985, 0.8114], ["Si", 0.2516, 0.76, 0.6167], ["O", 0.1334, 0.8083, 0.9624], ["O", 0.7687, 0.8444, 0.6501], ["O", 0.6866, 0.8628, 0.9665], ["O", 0.4584, 0.4544, 0.966], ["O", 0.3728, 0.2452, 0.8576], ["O", 0.9817, 0.4738, 0.8284], ["Ba", 0.3656, 0.22, 0.8027], ["O", 0.4685, 0.534, 0.594], ["O", 0.5071, 0.6761, 0.8481], ["O", 0.1917, 0.822, 0.5943], ["O", 0.9389, 0.8102, 0.8912], ["O", 0.4483, 0.5455, 0.7254], ["O", 0.985, 0.4504, 0.5946], ["O", 0.387, 0.8233, 0.7374], ["O", 0.286, 0.4505, 0.8186], ["O", 0.6932, 0.7597, 0.8837], ["O", 0.6208, 0.0112, 0.7649], ["O", 0.6701, 0.5628, 0.6402], ["Si", 0.5229, 0.1766, 0.6033], ["O", 0.558, 0.7493, 0.7609], ["Ba", 0.5107, 0.8246, 0.8111], ["Si", 0.9914, 0.3135, 0.6062], ["O", 0.5684, 0.2241, 0.7614], ["O", 0.6361, 0.3538, 0.8206], ["O", 0.939, 0.6441, 0.7357], ["O", 0.3444, 0.3602, 0.9199], ["O", 0.8267, 0.7684, 0.7941], ["Si", 0.6411, 0.1561, 0.7784], ["Ba", 0.3229, 0.82, 0.9244], ["Ba", 0.7508, 0.5104, 0.7766], ["O", 0.7934, 0.2367, 0.8345], ["O", 0.9143, 0.5816, 0.8695], ["O", 0.5473, 0.1554, 0.8579], ["O", 0.8759, 0.8732, 0.844], ["O", 0.2838, 0.986, 0.8427], ["O", 0.6578, 0.324, 0.5949], ["Si", 0.2075, 0.4216, 0.7911], ["O", 0.1346, 0.666, 0.6375], ["O", 0.639, 0.9066, 0.7174], ["Si", 0.3947, 0.0233, 0.6516], ["O", 0.6145, 0.8162, 0.5945], ["Si", 0.6801, 0.9946, 0.9537], ["Si", 0.6506, 0.6842, 0.6525], ["Si", 0.6418, 0.2188, 0.8318], ["O", 0.3801, 0.886, 0.6344], ["O", 0.1751, 0.3207, 0.9623], ["O", 0.8671, 0.1687, 0.5917], ["O", 0.9964, 0.6515, 0.9209]]}, "structure_after_r2scan": {"lattice_angstrom": [[9.567, 5.524, 0.0], [-9.567, 5.524, 0.0], [0.0, 0.0, 50.238]], "sites_fractional": [["Ga", 0.9972, 0.4955, 0.5593], ["Ga", 0.1722, 0.8338, 0.5581], ["Ga", 0.988, 0.9798, 0.5597], ["Ga", 0.1616, 0.3302, 0.5603], ["Ga", 0.3298, 0.6671, 0.557], ["Ga", 0.3347, 0.1674, 0.5587], ["Ga", 0.4978, 0.5046, 0.5588], ["Ga", 0.6662, 0.8344, 0.5591], ["Ga", 0.5056, 0.0062, 0.5567], ["Ga", 0.6714, 0.342, 0.5585], ["Ga", 0.8451, 0.6929, 0.5598], ["Ga", 0.8353, 0.1671, 0.5562], ["N", 0.1641, 0.6627, 0.546], ["N", 0.3363, 0.0025, 0.5454], ["N", 0.1608, 0.16, 0.5488], ["N", 0.3281, 0.4984, 0.5462], ["N", 0.4978, 0.8341, 0.5456], ["N", 0.5002, 0.339, 0.5463], ["N", 0.6669, 0.6686, 0.5464], ["N", 0.8311, 0.9964, 0.5456], ["N", 0.672, 0.1749, 0.5446], ["N", 0.8368, 0.5129, 0.5481], ["N", 0.0138, 0.8358, 0.543], ["N", 0.0017, 0.3341, 0.5445], ["Ga", 0.1657, 0.666, 0.5068], ["Ga", 0.333, 0.0001, 0.5067], ["Ga", 0.1651, 0.1651, 0.5081], ["Ga", 0.332, 0.4991, 0.507], ["Ga", 0.5001, 0.8336, 0.5066], ["Ga", 0.5002, 0.3343, 0.5071], ["Ga", 0.667, 0.6668, 0.5072], ["Ga", 0.8332, 0.9992, 0.5068], ["Ga", 0.6677, 0.1682, 0.5063], ["Ga", 0.8343, 0.5027, 0.5079], ["Ga", 0.0017, 0.8336, 0.5057], ["Ga", 0.0009, 0.3339, 0.5065], ["N", 0.0, 0.5, 0.4941], ["N", 0.1667, 0.8333, 0.4941], ["N", 0.0, 0.0, 0.4941], ["N", 0.1667, 0.3333, 0.4941], ["N", 0.3333, 0.6667, 0.4941], ["N", 0.3333, 0.1667, 0.4941], ["N", 0.5, 0.5, 0.4941], ["N", 0.6667, 0.8333, 0.4941], ["N", 0.5, 0.0, 0.4941], ["N", 0.6667, 0.3333, 0.4941], ["N", 0.8333, 0.6667, 0.4941], ["N", 0.8333, 0.1667, 0.4941], ["Ga", 0.0, 0.5, 0.4551], ["Ga", 0.1667, 0.8333, 0.4551], ["Ga", 0.0, 0.0, 0.4551], ["Ga", 0.1667, 0.3333, 0.4551], ["Ga", 0.3333, 0.6667, 0.4551], ["Ga", 0.3333, 0.1667, 0.4551], ["Ga", 0.5, 0.5, 0.4551], ["Ga", 0.6667, 0.8333, 0.4551], ["Ga", 0.5, 0.0, 0.4551], ["Ga", 0.6667, 0.3333, 0.4551], ["Ga", 0.8333, 0.6667, 0.4551], ["Ga", 0.8333, 0.1667, 0.4551], ["N", 0.1667, 0.6667, 0.4424], ["N", 0.3333, 1.0, 0.4424], ["N", 0.1667, 0.1667, 0.4424], ["N", 0.3333, 0.5, 0.4424], ["N", 0.5, 0.8333, 0.4424], ["N", 0.5, 0.3333, 0.4424], ["N", 0.6667, 0.6667, 0.4424], ["N", 0.8333, 1.0, 0.4424], ["N", 0.6667, 0.1667, 0.4424], ["N", 0.8333, 0.5, 0.4424], ["N", 0.0, 0.8333, 0.4424], ["N", 1.0, 0.3333, 0.4424], ["Ga", 0.1667, 0.6667, 0.4034], ["Ga", 0.3333, 1.0, 0.4034], ["Ga", 0.1667, 0.1667, 0.4034], ["Ga", 0.3333, 0.5, 0.4034], ["Ga", 0.5, 0.8333, 0.4034], ["Ga", 0.5, 0.3333, 0.4034], ["Ga", 0.6667, 0.6667, 0.4034], ["Ga", 0.8333, 1.0, 0.4034], ["Ga", 0.6667, 0.1667, 0.4034], ["Ga", 0.8333, 0.5, 0.4034], ["Ga", 0.0, 0.8333, 0.4034], ["Ga", 1.0, 0.3333, 0.4034], ["N", 0.0, 0.5, 0.3907], ["N", 0.1667, 0.8333, 0.3907], ["N", 0.0, 0.0, 0.3907], ["N", 0.1667, 0.3333, 0.3907], ["N", 0.3333, 0.6667, 0.3907], ["N", 0.3333, 0.1667, 0.3907], ["N", 0.5, 0.5, 0.3907], ["N", 0.6667, 0.8333, 0.3907], ["N", 0.5, 0.0, 0.3907], ["N", 0.6667, 0.3333, 0.3907], ["N", 0.8333, 0.6667, 0.3907], ["N", 0.8333, 0.1667, 0.3907], ["Ga", 0.0, 0.5, 0.3517], ["Ga", 0.1667, 0.8333, 0.3517], ["Ga", 0.0, 0.0, 0.3517], ["Ga", 0.1667, 0.3333, 0.3517], ["Ga", 0.3333, 0.6667, 0.3517], ["Ga", 0.3333, 0.1667, 0.3517], ["Ga", 0.5, 0.5, 0.3517], ["Ga", 0.6667, 0.8333, 0.3517], ["Ga", 0.5, 0.0, 0.3517], ["Ga", 0.6667, 0.3333, 0.3517], ["Ga", 0.8333, 0.6667, 0.3517], ["Ga", 0.8333, 0.1667, 0.3517], ["N", 0.1667, 0.6667, 0.339], ["N", 0.3333, 1.0, 0.339], ["N", 0.1667, 0.1667, 0.339], ["N", 0.3333, 0.5, 0.339], ["N", 0.5, 0.8333, 0.339], ["N", 0.5, 0.3333, 0.339], ["N", 0.6667, 0.6667, 0.339], ["N", 0.8333, 1.0, 0.339], ["N", 0.6667, 0.1667, 0.339], ["N", 0.8333, 0.5, 0.339], ["N", 0.0, 0.8333, 0.339], ["N", 1.0, 0.3333, 0.339], ["H", 0.3333, 1.0, 0.3187], ["H", 0.1667, 0.1667, 0.3187], ["H", 0.3333, 0.5, 0.3187], ["H", 0.5, 0.8333, 0.3187], ["H", 0.6667, 0.6667, 0.3187], ["H", 0.6667, 0.1667, 0.3187], ["H", 0.8333, 0.5, 0.3187], ["H", 0.0, 0.8333, 0.3187], ["H", 1.0, 0.3333, 0.3187], ["Ga", 0.9991, 0.5024, 0.0013], ["Ga", 0.1657, 0.8292, 0.9988], ["Ga", 0.0004, 0.9999, 0.0067], ["Ga", 0.1668, 0.3348, 0.9994], ["Ga", 0.335, 0.6661, 0.996], ["Ga", 0.3356, 0.1686, 0.9977], ["Ga", 0.4921, 0.4911, 0.0014], ["Ga", 0.6637, 0.8311, 0.0023], ["Ga", 0.5033, 0.9989, 0.9992], ["Ga", 0.6684, 0.3323, 0.9973], ["Ga", 0.8295, 0.6619, 0.0002], ["Ga", 0.8306, 0.1658, 0.9995], ["N", 0.1694, 0.6674, 0.0126], ["N", 0.333, 0.9991, 0.0101], ["N", 0.1681, 0.1672, 0.0128], ["N", 0.3295, 0.4995, 0.0131], ["N", 0.498, 0.832, 0.0132], ["N", 0.5002, 0.3285, 0.013], ["N", 0.6633, 0.6623, 0.0121], ["N", 0.834, 0.0007, 0.0138], ["N", 0.6667, 0.1649, 0.0129], ["N", 0.8317, 0.4994, 0.0136], ["N", 0.9993, 0.8316, 0.0128], ["N", 0.9983, 0.332, 0.0115], ["Ga", 0.1684, 0.6669, 0.051], ["Ga", 0.3338, 0.0002, 0.0504], ["Ga", 0.1694, 0.1691, 0.052], ["Ga", 0.3328, 0.5013, 0.0513], ["Ga", 0.4979, 0.8327, 0.0514], ["Ga", 0.5009, 0.3323, 0.0512], ["Ga", 0.666, 0.6654, 0.0515], ["Ga", 0.8321, 0.0007, 0.0526], ["Ga", 0.6662, 0.1669, 0.0511], ["Ga", 0.8322, 0.4988, 0.0516], ["Ga", 0.0002, 0.8312, 0.0521], ["Ga", 0.9998, 0.3332, 0.0511], ["N", 0.0, 0.5, 0.0644], ["N", 0.1667, 0.8333, 0.0644], ["N", 0.0, 0.0, 0.0644], ["N", 0.1667, 0.3333, 0.0644], ["N", 0.3333, 0.6667, 0.0644], ["N", 0.3333, 0.1667, 0.0644], ["N", 0.5, 0.5, 0.0644], ["N", 0.6667, 0.8333, 0.0644], ["N", 0.5, 0.0, 0.0644], ["N", 0.6667, 0.3333, 0.0644], ["N", 0.8333, 0.6667, 0.0644], ["N", 0.8333, 0.1667, 0.0644], ["Ga", 0.0, 0.5, 0.1034], ["Ga", 0.1667, 0.8333, 0.1034], ["Ga", 0.0, 0.0, 0.1034], ["Ga", 0.1667, 0.3333, 0.1034], ["Ga", 0.3333, 0.6667, 0.1034], ["Ga", 0.3333, 0.1667, 0.1034], ["Ga", 0.5, 0.5, 0.1034], ["Ga", 0.6667, 0.8333, 0.1034], ["Ga", 0.5, 0.0, 0.1034], ["Ga", 0.6667, 0.3333, 0.1034], ["Ga", 0.8333, 0.6667, 0.1034], ["Ga", 0.8333, 0.1667, 0.1034], ["N", 0.1667, 0.6667, 0.1161], ["N", 0.3333, 1.0, 0.1161], ["N", 0.1667, 0.1667, 0.1161], ["N", 0.3333, 0.5, 0.1161], ["N", 0.5, 0.8333, 0.1161], ["N", 0.5, 0.3333, 0.1161], ["N", 0.6667, 0.6667, 0.1161], ["N", 0.8333, 1.0, 0.1161], ["N", 0.6667, 0.1667, 0.1161], ["N", 0.8333, 0.5, 0.1161], ["N", 0.0, 0.8333, 0.1161], ["N", 1.0, 0.3333, 0.1161], ["Ga", 0.1667, 0.6667, 0.1551], ["Ga", 0.3333, 1.0, 0.1551], ["Ga", 0.1667, 0.1667, 0.1551], ["Ga", 0.3333, 0.5, 0.1551], ["Ga", 0.5, 0.8333, 0.1551], ["Ga", 0.5, 0.3333, 0.1551], ["Ga", 0.6667, 0.6667, 0.1551], ["Ga", 0.8333, 1.0, 0.1551], ["Ga", 0.6667, 0.1667, 0.1551], ["Ga", 0.8333, 0.5, 0.1551], ["Ga", 0.0, 0.8333, 0.1551], ["Ga", 1.0, 0.3333, 0.1551], ["N", 0.0, 0.5, 0.1678], ["N", 0.1667, 0.8333, 0.1678], ["N", 0.0, 0.0, 0.1678], ["N", 0.1667, 0.3333, 0.1678], ["N", 0.3333, 0.6667, 0.1678], ["N", 0.3333, 0.1667, 0.1678], ["N", 0.5, 0.5, 0.1678], ["N", 0.6667, 0.8333, 0.1678], ["N", 0.5, 0.0, 0.1678], ["N", 0.6667, 0.3333, 0.1678], ["N", 0.8333, 0.6667, 0.1678], ["N", 0.8333, 0.1667, 0.1678], ["Ga", 0.0, 0.5, 0.2068], ["Ga", 0.1667, 0.8333, 0.2068], ["Ga", 0.0, 0.0, 0.2068], ["Ga", 0.1667, 0.3333, 0.2068], ["Ga", 0.3333, 0.6667, 0.2068], ["Ga", 0.3333, 0.1667, 0.2068], ["Ga", 0.5, 0.5, 0.2068], ["Ga", 0.6667, 0.8333, 0.2068], ["Ga", 0.5, 0.0, 0.2068], ["Ga", 0.6667, 0.3333, 0.2068], ["Ga", 0.8333, 0.6667, 0.2068], ["Ga", 0.8333, 0.1667, 0.2068], ["N", 0.1667, 0.6667, 0.2195], ["N", 0.3333, 1.0, 0.2195], ["N", 0.1667, 0.1667, 0.2195], ["N", 0.3333, 0.5, 0.2195], ["N", 0.5, 0.8333, 0.2195], ["N", 0.5, 0.3333, 0.2195], ["N", 0.6667, 0.6667, 0.2195], ["N", 0.8333, 1.0, 0.2195], ["N", 0.6667, 0.1667, 0.2195], ["N", 0.8333, 0.5, 0.2195], ["N", 0.0, 0.8333, 0.2195], ["N", 1.0, 0.3333, 0.2195], ["H", 0.3333, 1.0, 0.2398], ["H", 0.1667, 0.1667, 0.2398], ["H", 0.3333, 0.5, 0.2398], ["H", 0.5, 0.8333, 0.2398], ["H", 0.6667, 0.6667, 0.2398], ["H", 0.6667, 0.1667, 0.2398], ["H", 0.8333, 0.5, 0.2398], ["H", 0.0, 0.8333, 0.2398], ["H", 1.0, 0.3333, 0.2398], ["O", 0.3764, 0.1793, 0.595], ["Si", 0.4837, 0.6804, 0.6067], ["O", 0.8507, 0.6683, 0.9634], ["O", 0.2521, 0.0441, 0.6501], ["O", 0.5351, 0.9962, 0.9624], ["O", 0.0302, 0.0005, 0.8022], ["Ba", 0.8627, 0.4757, 0.6449], ["O", 0.4343, 0.685, 0.8957], ["O", 0.7169, 0.5377, 0.9026], ["O", 0.6585, 0.9515, 0.9219], ["Ba", 0.8202, 0.8705, 0.7185], ["O", 0.8701, 0.0229, 0.8887], ["Si", 0.8628, 0.8791, 0.8786], ["O", 0.9051, 0.706, 0.6854], ["O", 0.5186, 0.1675, 0.6364], ["Ba", 0.9981, 0.8478, 0.639], ["Ba", 0.7053, 0.0301, 0.6321], ["O", 0.5283, 0.0463, 0.5925], ["Ba", 0.5572, 0.2642, 0.9216], ["Si", 0.2064, 0.815, 0.83], ["Si", 0.8805, 0.6354, 0.898], ["O", 0.9434, 0.2873, 0.6372], ["O", 0.1615, 0.6849, 0.8505], ["O", 0.337, 0.689, 0.5993], ["O", 0.6116, 0.937, 0.8714], ["O", 0.4989, 0.6824, 0.6389], ["O", 0.1377, 0.3259, 0.5972], ["O", 0.4477, 0.0108, 0.6789], ["O", 0.5748, 0.6546, 0.6842], ["Si", 0.4441, 0.5768, 0.7595], ["O", 0.781, 0.2796, 0.7833], ["O", 0.9955, 0.5258, 0.965], ["O", 0.8967, 0.8381, 0.5869], ["O", 0.3031, 0.8109, 0.8068], ["Si", 0.8938, 0.2995, 0.809], ["O", 0.1348, 0.2338, 0.775], ["Si", 0.9856, 0.6587, 0.9537], ["Ba", 0.5834, 0.6484, 0.9328], ["Ba", 0.2708, 0.4163, 0.8703], ["O", 0.0415, 0.4035, 0.7893], ["O", 0.6854, 0.5606, 0.719], ["O", 0.4594, 0.3775, 0.69], ["Ba", 0.1471, 0.6727, 0.7678], ["O", 0.6817, 0.3288, 0.9625], ["Si", 0.9828, 0.0958, 0.784], ["O", 0.3506, 0.6768, 0.9608], ["O", 0.0574, 0.7909, 0.8165], ["O", 0.5119, 0.506, 0.7762], ["Si", 0.7287, 0.0406, 0.8941], ["Si", 0.021, 0.5327, 0.857], ["O", 0.806, 0.4332, 0.6949], ["Ba", 0.5671, 0.2268, 0.7095], ["Si", 0.5195, 0.875, 0.7436], ["Si", 0.8466, 0.5834, 0.7078], ["O", 0.3204, 0.1878, 0.9615], ["O", 0.2795, 0.5151, 0.7679], ["Ba", 0.9805, 0.3502, 0.9286], ["O", 0.891, 0.0077, 0.7596], ["Ba", 0.3767, 0.7544, 0.6879], ["O", 0.8168, 0.1327, 0.9625], ["O", 0.5362, 0.1032, 0.805], ["Ba", 0.3875, 0.3447, 0.6387], ["Si", 0.3667, 0.0935, 0.8663], ["O", 0.0619, 0.4535, 0.8786], ["Ba", 0.6498, 0.5471, 0.8483], ["Si", 0.3166, 0.3282, 0.9511], ["Si", 0.9488, 0.8519, 0.8187], ["Si", 0.5467, 0.765, 0.8731], ["Si", 0.5364, 0.5241, 0.705], ["O", 0.3534, 0.0402, 0.896], ["O", 0.7633, 0.1944, 0.8991], ["O", 0.9124, 0.1558, 0.8051], ["Si", 0.2471, 0.7588, 0.6168], ["O", 0.1294, 0.8009, 0.9622], ["O", 0.7665, 0.8527, 0.6538], ["O", 0.6818, 0.8585, 0.9663], ["O", 0.4557, 0.4575, 0.9659], ["O", 0.3453, 0.224, 0.858], ["O", 0.9526, 0.4463, 0.8293], ["Ba", 0.3363, 0.2096, 0.8054], ["O", 0.468, 0.5377, 0.5946], ["O", 0.5024, 0.6863, 0.845], ["O", 0.1816, 0.8159, 0.5946], ["O", 0.9277, 0.8038, 0.8967], ["O", 0.4421, 0.5498, 0.7269], ["O", 0.9832, 0.4504, 0.5949], ["O", 0.358, 0.8193, 0.7367], ["O", 0.2528, 0.3901, 0.8166], ["O", 0.6949, 0.7636, 0.8801], ["O", 0.5972, 0.0186, 0.7621], ["O", 0.6689, 0.5736, 0.6415], ["Si", 0.5184, 0.1782, 0.6036], ["O", 0.5247, 0.7511, 0.7625], ["Ba", 0.5878, 0.8844, 0.812], ["Si", 0.988, 0.3127, 0.6065], ["O", 0.5528, 0.2375, 0.7593], ["O", 0.6258, 0.3535, 0.8206], ["O", 0.9314, 0.6258, 0.7356], ["O", 0.3408, 0.3604, 0.9199], ["O", 0.799, 0.7345, 0.8085], ["Si", 0.6174, 0.1623, 0.7763], ["Ba", 0.324, 0.8187, 0.9245], ["Ba", 0.7417, 0.5168, 0.7759], ["O", 0.7635, 0.2072, 0.8319], ["O", 0.9127, 0.5838, 0.8694], ["O", 0.5313, 0.1468, 0.8569], ["O", 0.9281, 0.8953, 0.8492], ["O", 0.2707, 0.9657, 0.8448], ["O", 0.6546, 0.3255, 0.5955], ["Si", 0.18, 0.3876, 0.7893], ["O", 0.1347, 0.6645, 0.6384], ["O", 0.6052, 0.8977, 0.7166], ["Si", 0.3844, 0.0234, 0.6513], ["O", 0.6155, 0.8195, 0.5949], ["Si", 0.6745, 0.9904, 0.9537], ["Si", 0.6446, 0.6916, 0.654], ["Si", 0.6211, 0.2128, 0.8306], ["O", 0.3738, 0.8894, 0.6337], ["O", 0.1727, 0.3208, 0.9627], ["O", 0.862, 0.1686, 0.5922], ["O", 0.9848, 0.6338, 0.9212]]}, "definitions": "The barrier for holes is the channel's valence edge less the insulator's, and that for electrons is the insulator's conduction edge less the channel's. By our own rule, the glass's valence edge passes over one filled level for every 20 anions, which in oxides usually puts it 0.2 to 0.7 eV under the highest, and with nitrogen can put it further. Its conduction edge passes over up to as many empty levels that are spread over fewer than ten atoms.", "run_times": ["r²SCAN and HSE06 on the channel's crystal (4 atoms): 11 s on 16 vCPUs (Intel Xeon).", "melt, quench and vibrations of the glass with PET-MAD, 6 runs (104 atoms): 977 to 2,021 s each on 4 vCPUs (AMD EPYC, Intel Xeon).", "r²SCAN relaxation of the glass in the DFT code, 6 runs (104 atoms): 149 to 1,485 s each on 16 vCPUs (AMD EPYC, Intel Xeon).", "levels of the glass in the DFT code, once with HSE06 and twice with dielectric-dependent PBE0, 6 runs (104 atoms): 160 to 282 s each on 16 vCPUs (AMD EPYC).", "melt and quench of the insulator on the channel with PET-MAD, 10 runs (289 atoms): 1,149 to 2,038 s each on 16 vCPUs (AMD EPYC).", "r²SCAN relaxation of the stack in the DFT code, 10 runs (379 atoms): 399 to 602 s each on 16 vCPUs (AMD EPYC)."]}